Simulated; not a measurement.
{"series": "O as an interstitial at the grain boundaries of WSi2 (C11b)", "what_changes": "the boundary", "about": "These values are gathered from the members' own records, and the series may have further members that aren't given here. A pair of members is compared in the methods that have both. The methods disagree on it if two put it in opposite orders, each by more than any stated margin, and it's otherwise too close to tell if one is within that margin. Signs are counted likewise. A percentage is null where the mean size is within the margin. Agreement between methods doesn't show that they're right.", "quantities": [{"quantity": "segregation energy, in eV: the guest's lowest form at the boundary less its lowest in the bulk, so negative where it's bound", "methods_and_checks": ["r²SCAN relaxations, from a learned potential's search, with the other methods as single points on those structures, scaled to their own lattices. They're at 0 K, with one guest in a small periodic cell. A guest is kept to its named sort of site, in the bulk too, though it may prefer another. In our tests on 6 cases in conducting compounds, twice the area moved the lowest segregation energy by 0.03 eV on average (3% of the mean size, and at most 0.05 eV), and the change in the work of separation by 0.02 eV on average (2% of the mean size, and at most 0.03 eV). Harder searches on other potentials found a form over 0.05 eV lower, in the bulk or at the boundary, in 1 of 20 random cases, and on the faces in 1 of 20. The wider cells were of NiAl, RuAl and TiN, the searches were in those, ZrN and TaN, and neither had a silicide or an antisite. An added guest in a conducting compound has many forms. The perfect crystal's energy, from which a segregation energy counts, is corrected to a cell of 432 sites, by a method's own change there, or else by that of r²SCAN (or RPBE, for RPBE+D4). In MoSi2 and WSi2 a defect's energy can converge slowly with the cell's size. So a weak binding's sign may differ at a lower coverage. Too few measurements could be compared to pass or fail our segregation energies in conducting compounds. Against the only one, a loosely measured free energy in NiAl, r²SCAN bound the guest too strongly, by 438% of the measured size."], "members": [{"member": "(103)[010] symmetric tilt boundary", "r²SCAN": -1.46, "PBEsol": -1.27, "RPBE": -1.28}, {"member": "(211) twin boundary", "r²SCAN": -2.28, "PBEsol": -2.02, "RPBE": -2.04}, {"member": "(112)[1-10] symmetric tilt boundary", "r²SCAN": -2.04, "PBEsol": -1.89, "RPBE": -1.87}, {"member": "(114)[1-10] symmetric tilt boundary", "r²SCAN": -2.87, "PBEsol": -2.46, "RPBE": -2.48}], "agreement": {"margin": 0.05, "all methods": {"on_each_member's_sign": {"agree": 4, "disagree": 0}, "on_each_pair's_order": {"agree": 6, "disagree": 0}}, "PBEsol against r²SCAN": {"on_each_member's_sign": {"agree": 4, "disagree": 0}, "on_each_pair's_order": {"agree": 6, "disagree": 0}, "mean_difference": 0.253, "mean_absolute_difference_as_percent_of_the_mean_size": 11.7, "mean_absolute_difference_in_changes_between_members_as_percent_of_their_mean_size": 19.0}, "RPBE against r²SCAN": {"on_each_member's_sign": {"agree": 4, "disagree": 0}, "on_each_pair's_order": {"agree": 6, "disagree": 0}, "mean_difference": 0.245, "mean_absolute_difference_as_percent_of_the_mean_size": 11.3, "mean_absolute_difference_in_changes_between_members_as_percent_of_their_mean_size": 16.1}}}, {"quantity": "change in the ideal work of separation, in eV for each guest, when the boundary is parted into two free faces, with the guest in its lowest form on or just under either face", "methods_and_checks": ["r²SCAN relaxations, from a learned potential's search, with the other methods as single points on those structures, scaled to their own lattices. They're at 0 K, with one guest in a small periodic cell. A guest is kept to its named sort of site, in the bulk too, though it may prefer another. In our tests on 6 cases in conducting compounds, twice the area moved the lowest segregation energy by 0.03 eV on average (3% of the mean size, and at most 0.05 eV), and the change in the work of separation by 0.02 eV on average (2% of the mean size, and at most 0.03 eV). Harder searches on other potentials found a form over 0.05 eV lower, in the bulk or at the boundary, in 1 of 20 random cases, and on the faces in 1 of 20. The wider cells were of NiAl, RuAl and TiN, the searches were in those, ZrN and TaN, and neither had a silicide or an antisite. An added guest in a conducting compound has many forms. Too few measurements could be compared to pass or fail our changes to cohesion in conducting compounds. r²SCAN had the right sign for 0 of 2 guests that mechanical tests find to strengthen NiAl's boundaries, or for 2 of 2 with the guest left where the cut finds it. No other compound was checked."], "members": [{"member": "(103)[010] symmetric tilt boundary", "r²SCAN": -3.45, "PBEsol": -3.28, "RPBE": -3.32}, {"member": "(211) twin boundary", "r²SCAN": -3.06, "PBEsol": -3.01, "RPBE": -3.09}, {"member": "(112)[1-10] symmetric tilt boundary", "r²SCAN": -2.84, "PBEsol": -2.74, "RPBE": -2.84}, {"member": "(114)[1-10] symmetric tilt boundary", "r²SCAN": -2.32, "PBEsol": -2.54, "RPBE": -2.52}], "agreement": {"margin": 0.05, "all methods": {"on_each_member's_sign": {"agree": 4, "disagree": 0}, "on_each_pair's_order": {"agree": 6, "disagree": 0}}, "PBEsol against r²SCAN": {"on_each_member's_sign": {"agree": 4, "disagree": 0}, "on_each_pair's_order": {"agree": 6, "disagree": 0}, "mean_difference": 0.025, "mean_absolute_difference_as_percent_of_the_mean_size": 4.6, "mean_absolute_difference_in_changes_between_members_as_percent_of_their_mean_size": 33.8}, "RPBE against r²SCAN": {"on_each_member's_sign": {"agree": 4, "disagree": 0}, "on_each_pair's_order": {"agree": 6, "disagree": 0}, "mean_difference": -0.025, "mean_absolute_difference_as_percent_of_the_mean_size": 3.1, "mean_absolute_difference_in_changes_between_members_as_percent_of_their_mean_size": 28.3}}}]}